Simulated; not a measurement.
{"formula": "Ni5Au", "space_group": "Cmmm", "property": "magnetic moments under pressure", "method": {"name": "r²SCAN, from cells of slightly less and more volume with the shape and atoms relaxed, at 0 K", "program": "dft", "known_error": "In our tests of r²SCAN on three strongly magnetic metals, the net moment's fall with pressure was within 12% of the measured one in two of them, but three times too small in YFe₂, and in 29 crystals whose d ln m/d ln V was 1 or more, another meta-GGA found no magnetic order in half, and typically differed by a factor of two in the rest."}, "notes": ["The values leave out spin–orbit coupling.", "The remaining notes are on the crystal's structure and ground state.", "r²SCAN can give a metal moments that are too large, or that the real one lacks, and can choose the wrong order."], "caution": "Some of these results are doubtful; see the notes after them.", "structure": {"cell": {"a": 3.605, "b": 10.812, "c": 3.608}, "sites": [["Ni", "2a", 0, 0, 0], ["Ni", "4i", 0, 0.3255, 0], ["Ni", "4j", 0, 0.1746, 0.5], ["Au", "2c", 0.5, 0, 0.5]], "relaxed_in": "r²SCAN", "starting_structure": "a calculated one from the Alexandria database"}, "values": {"log_moment_slope_with_log_volume": 0.82, "hydrostatic_bulk_modulus_GPa": 202}, "ground_state": {"method": "r²SCAN", "program": "dft", "energy_above_hull_meV_per_atom": 82, "magnetic_order": "ferromagnetic"}, "notes_on_the_results": {"notes": ["With 2% less and more volume (steps of 0.02 in ln V), and the shape and atoms relaxed, in the same magnetic order, the pressure changes by +4.23 and −3.84 GPa, which is a bulk modulus of 202 GPa. Each 1% of volume changes a by 0.32%, b by 0.36% and c by 0.31%.", "The integral of the spin density's size, which is 0.76 μB per atom, changes by −1.77% when squeezed and by +1.49% when stretched, so d ln m/d ln V is 0.82. The net moment changes by −0.054 and +0.041 μB per formula unit.", "Its elastic constants didn't settle whether the structure is mechanically stable, and these results are for it with its symmetry kept."]}, "run_times": {"this_property": ["r²SCAN relaxation in a fixed cell, 6 runs (6 atoms, 1,344 k-points, spin-polarised): from 19 s to 28 s (both of those: 3 steps) on 16 vCPUs (Intel Xeon), summing to 2.4 min."]}}